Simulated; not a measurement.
{"formula": "Ag6InGa", "space_group": "P4/mmm", "property": "orbital make-up of the electronic states", "method": {"name": "r²SCAN, with Löwdin's projections of the states", "program": "our DFT code", "known_error": "In our tests on 61 crystals, our DFT code and VASP agreed within 0.05 eV on a centre and 1 point on a share nine times in ten, but another choice of orbitals often changes a share by 10 to 60% of itself, and typically moves a centre by 0.1 eV, or by 0.3 for an early metal's d and 0.7 for a metal's p."}, "notes": ["Our DFT code projects the states on free atoms' orbitals, made orthogonal by Löwdin's method, and our own script averages over energy, so counts and shares are approximate.", "A shell's centre is the mean energy of the middle 80% of its filled states, over all its element's atoms, and its marks are the means around their 10% and 90% points. Its count includes its share of the bonds, so a formally empty shell has one too.", "Energies are from the Fermi level, and states are counted down to −12 eV, or −17 for In 5s, In 5p, Ga 4s and Ga 4p. A shell may have gaps between its marks, so its centre is a mean and needn't be a level. Weight in a distant band can pull a mark far out, and the centre too.", "Densities of states are of both spins, and are converged to about 5%, except beside narrow peaks and in dips. Those at the Fermi level are averaged over about 0.1 eV, so beside a steep edge they take in its tail.", "The rest of the states lies in shells that aren't named, such as most elements' outer s, or in no orbital, as between the atoms. Most metals' empty p shells aren't projected on, so their neighbours' counts and shares take in part of that weight.", "These states are calculated without spin–orbit coupling, which would split In 5p."], "structure": {"cell": {"a": 4.211, "c": 7.962}, "sites": [["Ag", "1a", 0, 0, 0], ["Ag", "1b", 0, 0, 0.5], ["Ag", "4i", 0, 0.5, 0.2587], ["In", "1c", 0.5, 0.5, 0], ["Ga", "1d", 0.5, 0.5, 0.5]], "relaxed_in": "r²SCAN", "starting_structure": "a calculated one from the Alexandria database"}, "values": {"filled_shells": {"Ag 4d": {"electrons_per_atom": 9.8, "centre_eV": -5.1, "lower_mark_eV": -6.3, "upper_mark_eV": -3.8}, "In 5s": {"electrons_per_atom": 1.4, "centre_eV": -5.99, "lower_mark_eV": -8.4, "upper_mark_eV": -1.4}, "In 5p": {"electrons_per_atom": 2.5, "centre_eV": -3.41, "lower_mark_eV": -6.6, "upper_mark_eV": -0.5}, "Ga 4s": {"electrons_per_atom": 1.5, "centre_eV": -6.37, "lower_mark_eV": -8.7, "upper_mark_eV": -1.5}, "Ga 4p": {"electrons_per_atom": 2.6, "centre_eV": -3.31, "lower_mark_eV": -6.5, "upper_mark_eV": -0.4}}, "states_at_the_fermi_level_per_eV_per_atom": 0.28, "mean_states_per_eV_per_atom_in_ranges_from_the_fermi_level": {"−1.5 to 0 eV": 0.3, "−0.3 to 0 eV": 0.29, "0 to 0.3 eV": 0.28, "0 to 1.5 eV": 0.28}, "shares_at_the_fermi_level_percent": {"Ga 4p": 25, "In 5p": 22, "Ag 4d": 13, "In 5s": 5, "Ga 4s": 5, "the rest": 29}, "states_at_the_fermi_level_per_eV_per_atom_of_its_element": {"Ag 4d": 0.05, "In 5s": 0.11, "In 5p": 0.5, "Ga 4s": 0.11, "Ga 4p": 0.57}}, "ground_state": {"method": "r²SCAN", "program": "our DFT code", "energy_above_hull_meV_per_atom": 29, "magnetic_order": "none"}, "notes_on_the_results": {"notes": ["Within 1.5 eV of the Fermi level the density of states, per eV and atom and averaged over about 0.1 eV, is highest (0.32) at −0.45 eV. Within 1.5 eV of the Fermi level it is lowest (0.24) at +1.40 eV."]}, "run_times": {"this_property": ["Our DFT code, r²SCAN single point with density of states (8 atoms, 405 k-points, 2,304-point k-mesh for the density of states): 15 s on 16 vCPUs (AMD EPYC)."]}}